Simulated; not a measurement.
{"formula": "C14H9ClN2O2", "space_group": "P2_1", "property": "effective masses", "method": {"name": "r²SCAN+rVV10 without spin–orbit coupling or phonons, as the bare bands' conductivity masses, averaged over each edge's carriers at 300 K", "program": "The DFT code and BoltzTraP2 26.3.1"}, "notes": ["A carrier's mass is the harmonic mean over directions.", "The distance to the next band is the least at one k-point, among the states within 0.1 eV of the edge.", "A density-of-states mass gives the effective density of states at 300 K, and can lie under the conductivity mass where a band isn't parabolic.", "Values are capped at 50 mₑ. A heavier mass is only rough, and the interpolation's noise can make it far too light.", "Coordinates of k are in the reciprocal axes of the conventional cell.", "The remaining notes are on the crystal's structure and ground state.", "In a crystal of molecules, the gap in r²SCAN+rVV10 was typically 35 to 45% narrower than by G₀W₀ in our tests."], "values": {"electron_mass_mₑ": 14, "electron_masses_by_direction_mₑ": {"along b": 7.9, "at 11° from c": 13, "at 11° from the normal to the bc plane": "over 50"}, "electron_density_of_states_mass_mₑ": 9.3, "effective_density_of_conduction_states_at_300_K_per_cm3": 7.1e+20, "conduction_bottom_at": "Γ", "distance_to_the_next_conduction_band_eV": 0.0, "hole_mass_mₑ": 6.1, "hole_masses_by_direction_mₑ": {"along b": 2.2, "at 19° from c": 38, "at 19° from the normal to the bc plane": "over 50"}, "hole_density_of_states_mass_mₑ": 12, "effective_density_of_valence_states_at_300_K_per_cm3": 1e+21, "valence_top_at": "near k = (0.38, 0.48, −0.62)", "distance_to_the_next_valence_band_eV": 0.0}, "structure": {"cell": {"a": 6.236, "b": 4.945, "c": 18.701, "beta": 97.1}, "sites": [["C", "2a", 0, -0.0277, 0.1201], ["C", "2a", 0.0292, 0.6164, 0.2954], ["C", "2a", 0.0452, 0.7008, 0.5836], ["C", "2a", 0.0455, 0.3038, 0.2202], ["C", "2a", 0.073, 0.8243, 0.3488], ["C", "2a", 0.0902, 0.5, 0.6346], ["C", "2a", 0.0817, 0.7714, 0.0795], ["C", "2a", 0.1321, 0.0954, 0.1769], ["C", "2a", 0.1644, 0.2248, 0.452], ["C", "2a", 0.2857, 0.8528, 0.3842], ["C", "2a", 0.2974, 0.6963, 0.0957], ["C", "2a", 0.3281, 0.0541, 0.4364], ["C", "2a", 0.3484, 0.0184, 0.1917], ["C", "2a", 0.4316, 0.8183, 0.1511], ["H", "2a", -0.0202, 0.6752, 0.0356], ["H", "2a", 0.1663, 0.537, 0.8928], ["H", "2a", 0.1706, 0.8391, 0.5715], ["H", "2a", 0.199, 0.3802, 0.4926], ["H", "2a", 0.252, 0.4741, 0.6622], ["H", "2a", 0.3942, 0.5674, 0.3305], ["H", "2a", 0.402, 0.2551, 0.8375], ["H", "2a", 0.4526, 0.1175, 0.2344], ["H", "2a", 0.4908, 0.0751, 0.4638], ["O", "2a", 0.1728, 0.0728, 0.7357], ["O", "2a", 0.4488, 0.6929, 0.3698], ["N", "2a", 0.1613, 0.8631, 0.786], ["N", "2a", 0.1699, 0.4555, 0.2708], ["Cl", "2a", 0.402, 0.4448, 0.0455]], "relaxed_in": "r²SCAN+rVV10", "starting_structure": "a measured one from the Crystallography Open Database"}, "ground_state": {"method": "r²SCAN+rVV10", "program": "dft", "energy_above_hull_meV_per_atom": 320, "magnetic_order": "none"}, "notes_on_the_results": {"notes": ["Electrons, whose edge lies at Γ: 7.86 mₑ along b, 13.4 at 11° from c and 150 at 11° from the normal to the bc plane, with a harmonic mean of 14.4. Their density-of-states mass, with all bands and valleys, is 9.27 mₑ. At the edge's own wavevector, the next band lies 0.16 eV higher. Among the states within 0.1 eV of the edge, that vertical distance falls to zero.", "Holes, whose edge lies at a point near k = (0.38, 0.48, −0.62): 2.16 mₑ along b, 38.0 at 19° from c and 1400 at 19° from the normal to the bc plane, with a harmonic mean of 6.12. Their density-of-states mass, with all bands and valleys, is 11.9 mₑ. At the edge's own wavevector, the next band lies 0.01 eV lower. Among the states within 0.1 eV of the edge, that vertical distance falls to zero.", "The remaining notes are on the crystal's structure and ground state.", "Its volume ends 7% smaller than in the measured structure from which it began. The calculation leaves out thermal and zero-point expansion."], "on_the_method": {"known_error": "We have no test on crystals of molecules or on bands as narrow as its electrons' and holes', whose masses depend strongly on the functional, and whose real carriers often hop as small polarons."}}, "run_times": {"this_property": ["r²SCAN+rVV10 single point with band energies, 6 runs (56 atoms, 18 k-points): from 7 s (bands at 2 k-points) to 93 s (bands at 320 k-points) on 16 vCPUs, summing to 4.7 min.", "BoltzTraP2, band interpolation and Boltzmann transport (56 atoms, 8 bands, 220 irreducible k-points): 4 s on 4 vCPUs (AMD EPYC).", "Together these used 75 vCPU-minutes."]}}